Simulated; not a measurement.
{"formula": "Be3Fe4Si3O12Se", "space_group": "P2", "property": "magnetic ordering temperature, exchange couplings and magnons", "method": {"name": "r²SCAN+U (U = 2.5 eV on Fe) fit to collinear orders' energies, with a classical Monte Carlo", "program": "The DFT code and UppASD 6.0.2", "known_error": "On oxides and fluorides with a U it was mostly too low, and came within a quarter of the measured ordering temperature for 7 of 9 in our first test but only 1 of 11 in a second, where it gave 0.1 to 2 times the measured one, and it was far too high for a ferromagnetic iodide."}, "notes": ["These values belong to the calculated collinear order, which may well not be the real one, and another order would have others.", "The couplings are from the energies of collinear orders, with the relaxed crystal held. 21 runs were made, in cells of up to 92 atoms. The k-meshes have 8 to 27 points.", "The magnons are from linear spin-wave theory without anisotropy.", "The Curie–Weiss temperature is much rougher than an ordering temperature, and can have the wrong sign where couplings compete.", "A coupling's neighbours are the number of such pairs that an atom of its first site has, on average.", "With the same couplings, quantum spins S would have mean-field and Curie–Weiss temperatures (S + 1)/S times as large as these classical ones.", "With a U the couplings and magnons may still be too strong. Classical spins order too low, which can hide that in the temperature.", "An element's sites are numbered as they come in the structure.", "The remaining notes are on the crystal's structure and ground state.", "In our tests on oxides, the gap in r²SCAN with a U missed measured ones by 0.5 eV on average, and was about as often too wide as too narrow.", "r²SCAN+U can choose the wrong magnetic order, or give one to a crystal that really has none.", "With a U, an order of the d orbitals can distort a crystal far more than it really does."], "caution": "Some of these results are doubtful; see the notes after them.", "values": {"neel_temperature_K": null, "mean_field_temperature_K": 38, "curie_weiss_temperature_K": -61, "model_keeps_the_order": true, "magnon_bandwidth_meV": 2.6, "fastest_magnon_speed_km_per_s": 0.49, "mean_spins_with_what_they_induce_μB": {"Fe4": 4.0, "Fe2": 4.0, "Fe3": 4.0, "Fe1": 4.0}, "chief_couplings": [{"pair": "Fe1–Fe1", "distance_Å": 4.07, "neighbours": 1, "spins": "opposed", "J_meV": -8.9}, {"pair": "Fe4–Fe4", "distance_Å": 4.08, "neighbours": 1, "spins": "opposed", "J_meV": -9.0}, {"pair": "Fe3–Fe3", "distance_Å": 4.08, "neighbours": 1, "spins": "opposed", "J_meV": -4.4}, {"pair": "Fe4–Fe3", "distance_Å": 4.08, "neighbours": 1, "spins": "opposed", "J_meV": -5.6}, {"pair": "Fe4–Fe3", "distance_Å": 4.11, "neighbours": 1, "spins": "parallel", "J_meV": -3.8}, {"pair": "Fe2–Fe1", "distance_Å": 4.08, "neighbours": 1, "spins": "opposed", "J_meV": -5.6}, {"pair": "Fe2–Fe1", "distance_Å": 4.11, "neighbours": 1, "spins": "parallel", "J_meV": -3.9}, {"pair": "Fe2–Fe2", "distance_Å": 4.08, "neighbours": 1, "spins": "opposed", "J_meV": -4.5}, {"pair": "Fe3–Fe1", "distance_Å": 4.45, "neighbours": 1, "spins": "parallel", "J_meV": 0.23}, {"pair": "Fe4–Fe2", "distance_Å": 4.5, "neighbours": 1, "spins": "parallel", "J_meV": 0.24}]}, "structure": {"cell": {"a": 8.254, "b": 8.272, "c": 8.267, "beta": 90.92}, "sites": [["Be", "1a", 0, 0, 0], ["Be", "1a", 0, 0.4995, 0], ["Be", "2e", 0.2501, 0.2511, 0.5014], ["Be", "2e", 0.4969, 0.7502, 0.7497], ["Fe", "2e", 0.1727, 0.93, 0.327], ["Fe", "2e", 0.1746, 0.5782, 0.6779], ["Fe", "2e", 0.3262, 0.0783, 0.8217], ["Fe", "2e", 0.3264, 0.4297, 0.1727], ["Si", "1d", 0.5, 0.4986, 0.5], ["Si", "1d", 0.5, 0.9987, 0.5], ["Si", "2e", 0.0035, 0.2506, 0.75], ["Si", "2e", 0.25, 0.7514, 0.9983], ["O", "2e", 0.0838, 0.3904, 0.1436], ["O", "2e", 0.0847, 0.1073, 0.8598], ["O", "2e", 0.1349, 0.1665, 0.3648], ["O", "2e", 0.1389, 0.6096, 0.9165], ["O", "2e", 0.1434, 0.891, 0.0855], ["O", "2e", 0.1472, 0.3348, 0.6462], ["O", "2e", 0.3526, 0.8352, 0.8541], ["O", "2e", 0.3575, 0.3902, 0.4145], ["O", "2e", 0.3606, 0.1089, 0.5832], ["O", "2e", 0.3651, 0.6663, 0.1355], ["O", "2e", 0.4157, 0.6063, 0.6404], ["O", "2e", 0.4157, 0.8899, 0.3574], ["Se", "1b", 0, 0.7529, 0.5], ["Se", "1c", 0.5, 0.2532, 0]], "relaxed_in": "r²SCAN+U (U = 2.5 eV on Fe)", "starting_structure": "a measured one from the Crystallography Open Database"}, "ground_state": {"method": "r²SCAN+U", "program": "dft", "energy_above_hull_meV_per_atom": 0, "magnetic_order": "antiferromagnetic"}, "notes_on_the_results": {"notes": ["They are fitted to E = −Σ J e·e over pairs of unit vectors, so a positive J favours parallel spins. There are 16 couplings, out to 4.5 Å, which take in those of longer bonds. Of the couplings, 6 are too small to tell from none, and taken as none. The fit has no separate term for 2 bonds within that reach, the shortest at 4.51 Å, so their couplings are either missing or taken in by others. The fit misses the energies by 0.05 meV per spin, where those energies span 13 meV per spin.", "All of one atom's couplings add up to: Fe4 +11.0, Fe2 +6.50, Fe3 +6.44, Fe1 +10.9 meV. In such a sum each counts as positive where it favours this order. In the model, parallel spins lie 12 meV per spin above this order, with the structure held.", "In the model this order is stable against every small turn, so no spiral, canting or other order lies lower.", "In a classical Monte Carlo (UppASD) it orders at 2.1 K, against 38 K in mean field. Many other orders have almost the same energy, and the order in which the simulated sample began may only be frozen in, so the Monte Carlo's figure is an upper bound.", "The remaining notes are on the crystal's structure and ground state.", "The crystal's structure is within 0.1 Å of space group Ccc2.", "The crystal's relaxation began in space group P-43n with 46 atoms in the primitive cell, and didn't keep that symmetry."]}, "run_times": {"this_property": ["r²SCAN+U single point, 21 runs (spin-polarised): from 30 s (92 atoms, 8 k-points) to 94 s (46 atoms, 3×3×3 k-mesh) on 16 vCPUs, summing to 15 min.", "UppASD, classical Heisenberg Monte Carlo temperature scan with the model's ground state and spin waves (8 spins and 16 couplings per cell, supercells of some thousands of spins): 19 s on 16 vCPUs (AMD EPYC).", "Together these used 4.2 vCPU-hours."]}}